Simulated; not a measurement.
{"formula": "Nb2CrMn", "space_group": "Fm-3m", "property": "magnetic ground state among collinear orders", "method": {"name": "r²SCAN", "program": "dft", "known_error": "On metals of V to Ni other than oxides and halides in our tests, it told rightly whether a magnet has a net moment or is an antiferromagnet in 82 of 96, made strong magnets' net moments 14% too large on average, and gave moments to 13 of 22 that have no magnetic order. Its competing phases and elements may have used any of our builds. Put on one zero, their energies agreed within 0.13 meV per atom in nine of ten, but about one magnetic run in fifty ended in another state."}, "notes": ["The moments are spins alone, and a site's is that within a sphere whose radius is about 0.4 of its atom's shortest bond.", "Moments that are too large can reverse the polarisation's sign, as they do in iron.", "r²SCAN puts the magnetic metals Cr, Fe and Co too low in energy beside many of their compounds, so one that has been made can seem unstable, most of all where that element is among its competing phases.", "In our tests r²SCAN made most magnetic metals' net moments too large, a few by over half. A weak moment can be several times too large, and even a large one may not be real."], "caution": "Some of these results are doubtful; see the notes after them.", "values": {"magnetic_order": "ferromagnetic", "kind_of_order_is_decided_in_this_method": true, "net_moment_μB_per_formula_unit": 0.69, "magnetisation_T": 0.14, "site_moments_μB": {"Nb": -0.31, "Cr": 0.75, "Mn": 0.8}, "spin_polarisation_at_fermi_level_percent": -56, "list_of_orders": [{"order": "parallel spins", "energy_meV_per_magnetic_atom": 0}, {"order": "spins opposed in 2/3 of the Cr–Mn pairs at 3.07 Å (no moment on Nb, 0.3 μB on Cr and 0.2 μB on Mn)", "energy_meV_per_magnetic_atom": 35}, {"order": "no moments", "energy_meV_per_magnetic_atom": 37}]}, "structure": {"cell": {"a": 6.149}, "sites": [["Nb", "8c", 0.25, 0.25, 0.25], ["Cr", "4a", 0, 0, 0], ["Mn", "4b", 0.5, 0.5, 0.5]], "relaxed_in": "r²SCAN", "starting_structure": "a calculated one from the Alexandria database"}, "ground_state": {"method": "r²SCAN", "program": "dft", "energy_above_hull_meV_per_atom": 105}, "notes_on_the_results": {"notes": ["By their coarse meshes of k-points, the list's energies can be several meV off.", "The polarisation is averaged over about 0.1 eV, and is negative since it favours the minority spin.", "The opposed moments on Nb are too small to count in the order's name, and over 0.5 μB they would make it ferrimagnetic.", "This is the lowest state found from 15 collinear starts. The list's distances and energies, per Cr or Mn atom, are from rougher runs with fewer k-points, on the structure relaxed from parallel spins. With the two compared states relaxed and with the full k-points, the best other state, which has no moments, lies 30 meV per Cr or Mn atom higher."]}}